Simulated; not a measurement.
{"formula": "Ni5CuZn4", "space_group": "P4/mmm", "property": "orbital make-up of the electronic states", "method": {"name": "r²SCAN, with Löwdin's projections of the states", "program": "our DFT code", "known_error": "In our tests on 61 crystals, our DFT code and VASP agreed within 0.05 eV on a centre and 1 point on a share nine times in ten, but another choice of orbitals often changes a share by 10 to 60% of itself, and typically moves a centre by 0.1 eV, or by 0.3 for an early metal's d and 0.7 for a metal's p."}, "notes": ["Our DFT code projects the states on free atoms' orbitals, made orthogonal by Löwdin's method, and our own script averages over energy, so counts and shares are approximate.", "A shell's centre is the mean energy of the middle 80% of its filled states, over all its element's atoms, and its marks are the means around their 10% and 90% points. Its count includes its share of the bonds, so a formally empty shell has one too.", "In our tests against measurement (in arXiv:1505.05245 and arXiv:2007.11150), r²SCAN put the d states of Zn and Cd 1.6 to 3.2 eV too high.", "Energies are from the Fermi level, and states are counted down to −12 eV, or −17 for Zn 3d. A shell may have gaps between its marks, so its centre is a mean and needn't be a level. Weight in a distant band can pull a mark far out, and the centre too.", "Densities of states are of both spins, and are converged to about 5%, except beside narrow peaks and in dips. Those at the Fermi level are averaged over about 0.1 eV, so beside a steep edge they take in its tail.", "The rest of the states lies in shells that aren't named, such as most elements' outer s, or in no orbital, as between the atoms. Most metals' empty p shells aren't projected on, so their neighbours' counts and shares take in part of that weight."], "values": {"filled_shells": {"Ni 3d": {"electrons_per_atom": 9.1, "centre_eV": -1.78, "lower_mark_eV": -3.5, "upper_mark_eV": -0.8}, "Cu 3d": {"electrons_per_atom": 9.8, "centre_eV": -2.86, "lower_mark_eV": -4.1, "upper_mark_eV": -1.1}, "Zn 3d": {"electrons_per_atom": 10.0, "centre_eV": -7.45, "lower_mark_eV": -7.9, "upper_mark_eV": -6.8}}, "states_at_the_fermi_level_per_eV_per_atom": 0.44, "mean_states_per_eV_per_atom_in_ranges_from_the_fermi_level": {"−1.5 to 0 eV": 1.54, "−0.3 to 0 eV": 0.38, "0 to 0.3 eV": 0.46, "0 to 1.5 eV": 0.36}, "shares_at_the_fermi_level_percent": {"Ni 3d": 63, "Cu 3d": 3, "Zn 3d": 1, "the rest": 33}, "states_at_the_fermi_level_per_eV_per_atom_of_its_element": {"Ni 3d": 0.56, "Cu 3d": 0.12, "Zn 3d": 0.01}}, "structure": {"cell": {"a": 2.876, "c": 13.805}, "sites": [["Ni", "1a", 0, 0, 0], ["Ni", "2g", 0, 0, 0.2015], ["Ni", "2g", 0, 0, 0.4025], ["Cu", "1d", 0.5, 0.5, 0.5], ["Zn", "2h", 0.5, 0.5, 0.101], ["Zn", "2h", 0.5, 0.5, 0.3041]], "relaxed_in": "r²SCAN", "starting_structure": "a calculated one from the Alexandria database"}, "ground_state": {"method": "r²SCAN", "program": "our DFT code", "energy_above_hull_meV_per_atom": 20, "magnetic_order": "none"}, "notes_on_the_results": {"notes": ["Within 1.5 eV of the Fermi level the density of states, per eV and atom and averaged over about 0.1 eV, is highest (3.52) at −1.25 eV. It stays above half of that from −1.88 to −1.02 eV, which reaches beyond those 1.5 eV. Within 1.5 eV of the Fermi level it is lowest (0.26) at the upper end of that range."]}, "run_times": {"this_property": ["Our DFT code, r²SCAN single point with density of states (10 atoms, 432 k-points, 2,645-point k-mesh for the density of states): 20 s on 16 vCPUs (AMD EPYC)."]}}